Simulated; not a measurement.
{"formula": "SrCoAgP", "space_group": "P4/nmm", "property": "magnetocrystalline anisotropy and orbital moments", "method": {"name": "r²SCAN with spin–orbit coupling, in the projected form, by second variation, summed by tetrahedra", "program": "dft", "known_error": "On 20 ferromagnetic metals in our tests, given their measured structures and orders, it had the measured easy direction for 16 and the anisotropy constant within a factor of two for 10, but another order can reverse its sign. r²SCAN has no unique form for spins that can tilt. On 60 random magnets with small cells, in the DFT code but with smearing, older PAW data and coarser k-meshes, the spin–orbit part in its multicollinear form, which we trust less, differed from the projected form's by a median of 21%, and had the other sign for 6. In the projected form, second variation came within 10% of self-consistent runs for 56 of the 58 of those that had both."}, "notes": ["The anisotropy is for 0 K, and includes the dipolar energy. We haven't tested the orbital moments against measurements.", "The remaining notes are on the crystal's structure and ground state.", "r²SCAN puts the magnetic metals Cr, Fe and Co too low in energy beside many of their compounds, so one that has been made can seem unstable, most of all where that element is among its competing phases.", "r²SCAN can give a metal moments that are too large, or that the real one lacks, and can choose the wrong order."], "caution": "The crystal's structure or ground state is in some doubt; see the notes after the results.", "values": {"anisotropy_constant_MJ_per_m3": -0.25, "anisotropy_energy_meV_per_magnetic_atom": -0.13, "easy_plane_at_right_angles_to": "c", "direction_is_clear_of_the_k_point_error": true, "orbital_moments_μB": {"spins along c": {"Co": 0.009}, "spins along a": {"Co": 0.009}}}, "structure": {"origin_choice": 2, "cell": {"a": 3.823, "c": 11.028}, "sites": [["Sr", "2c", 0.25, 0.25, 0.2442], ["Co", "2a", 0.75, 0.25, 0], ["Ag", "2b", 0.75, 0.25, 0.5], ["P", "2c", 0.25, 0.25, 0.8985]], "relaxed_in": "r²SCAN", "starting_structure": "a calculated one from the Alexandria database"}, "ground_state": {"method": "r²SCAN", "program": "dft", "energy_above_hull_meV_per_atom": 69, "magnetic_order": "antiferromagnetic", "kind_of_order_is_decided_in_this_method": false}, "notes_on_the_results": {"notes": ["In the calculated order, spins are parallel out to 10.81 Å, and opposed in all of the Co–Co pairs at 11.03 Å and in none at 11.14 Å. The real crystal's pattern can be another.", "Spin–orbit coupling is added to the collinear state by second variation. In r²SCAN the spin moments within atomic spheres are Co ±0.62 μB.", "The spins lie in the plane at right angles to c. Along c they cost 0.126 meV per magnetic atom more, so K = −0.251 MJ/m³, to within about 0.010 from the k-points and how they are summed.", "In meV per magnetic atom, the energy along a less that along c is made of −0.110 from spin–orbit coupling in second variation with smearing, −0.010 from removing the smearing and −0.006 from the dipolar fields between the atoms (without a sample's shape). Half the change in each element's spin–orbit energy is Sr −0.003, Co −0.110, Ag +0.000, P +0.004. That splits what two elements cause together equally between them, and would add up to the first part if second order were exact.", "Orbital moments are means over a site's atoms, projected on orthogonalised (Löwdin) atomic orbitals, in second variation, and positive where parallel to the atom's spin.", "The dipolar part is summed over the spin density of the run without spin–orbit coupling. It leaves out each atom's field on itself, taking an atom to be all the points that lie nearest to it.", "In its projected form, r²SCAN sees the spin density only along the direction that is being tested, so a tilt of the spins away from that direction has no exchange field.", "The finest k-mesh has 1,296 points. The directions' energies are summed on it by tetrahedra, which have no smearing but converge more slowly with the k-mesh. The density, the spin and orbital moments and the elements' shares have a Gaussian smearing of 0.1 eV. The PAW data and the cutoff, of 561 eV, are the defaults of the DFT code.", "The remaining notes are on the crystal's structure and ground state.", "The magnetic order is undecided, since the lowest states are too close to rank with confidence."]}, "run_times": {"this_property": ["r²SCAN single point (16 atoms, 162 k-points, spin-polarised): 30 s on 8 vCPUs (Intel Xeon).", "NumPy and SciPy, dipolar sum over the spin density: 9 s on 8 vCPUs (Intel Xeon).", "r²SCAN single point with force-theorem magnetic anisotropy, continued from the converged state, 2 runs (16 atoms, 162 k-points, spin-polarised): 90 s and 4.8 min (1,296-point k-mesh for the non-self-consistent bands) on 8 vCPUs (Intel Xeon).", "Together these used 55 vCPU-minutes."]}}